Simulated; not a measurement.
{"formula": "FePS3", "space_group": "C2/m", "property": "the electronic and static permittivities, Born charges and optical vibrations at Γ", "method": {"name": "the dielectric response, starting from the crystal as relaxed in r²SCAN+D4", "program": "our DFT code", "in_general": "Perturbation theory gives the electronic permittivity and, except in most magnets, the Born charges. Where it can't take the ground state's functional, another stands in. Harmonic vibrations give the ions' part. Against measurements, r²SCAN's electronic permittivity was typically 5% off (HSE06's 2%), at worst 31% high or 66% low, and the top frequency 3%. Across 120 crystals, r²SCAN's static permittivity was typically 4% off below 20, and 21% above. Our DFT code gives the electrons' response and force constants. A repeat uses VASP. Our own scripts take slopes where runs give only forces or Berry phases, impose symmetry and sum rules, find the modes, and apply Gonze and Lee's formulas."}, "values": {"electronic_permittivity": null, "static_permittivity": null, "refractive_index": null, "birefringence": null, "lowest_optical_vibration_at_Γ_in_cm⁻¹": null, "highest_vibration_at_Γ_without_the_longitudinal_shift_in_cm⁻¹": null, "highest_vibration_at_Γ_with_the_longitudinal_shift_in_cm⁻¹": null}, "structure": {"cell": {"a": 5.864, "b": 10.3, "c": 6.716, "beta": 107.27}, "sites": [["Fe", "4g", 0, 0.1762, 0], ["P", "4i", 0.4468, 0, 0.8297], ["S", "4i", 0.2392, 0, 0.2387], ["S", "8j", 0.2472, 0.3337, 0.2472]], "relaxed_in": "r²SCAN+D4", "starting_structure": "a measured one from the Crystallography Open Database"}, "notes_on_the_results": {"notes": ["Permittivity: no result. With an atom moved, the Berry phase couldn't be found, as happens where a gap nearly closes."]}, "run_times": {"this_calculation": ["Our DFT code, r²SCAN+D4 single point with Berry-phase polarisation, stopped by an error, 2 runs (20 atoms, 175 k-points, spin-polarised): 2.6 to 2.9 min each on 16 vCPUs."]}}